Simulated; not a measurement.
{"formula": "MgGeN2", "space_group": "Pna2_1", "property": "point defect", "of": {"defect": "Ge on N's site", "site": ["N", "4a", 0.1006, 0.1439, 0.406]}, "method": {"name": "r²SCAN supercell at one k-point, searched from several starting structures in PBEsol, relaxed in VASP, given its energies by single points in our DFT code, corrected for its size, and set against HSE06's band edges", "program": "VASP 6.6.1 for the supercells' structures, with our DFT code for their energies, our DFT code for the band edges and the permittivity, our DFT code for the search for higher spins, and pydefect 0.10.1 for the correction", "known_error": "This sort of defect wasn't checked systematically, but donors' levels deeper than 0.1 eV were 0.4 eV from measured ones on average, and anion vacancies' 0.6 eV; formation energies were 0.5 eV off for Schottky and Frenkel pairs, nearly all in halides, and a like calculation of neutral oxygen vacancies was 0.8 eV off. All those tests but the oxygen vacancies' had VASP's energies for the supercells, and not our DFT code's. For those energies the cells weren't relaxed again in our DFT code, which would usually change the energies only slightly. A capture's relaxation and emission peak are more sensitive to that."}, "notes": ["N₂ is taken as no richer than at 1000 K and 1 bar, and all else is at 0 K.", "The remaining notes are on the crystal's structure and ground state.", "The gap in r²SCAN is typically 20 to 30% too narrow, by our tests."], "structure": {"cell": {"a": 5.497, "b": 6.606, "c": 5.171}, "sites": [["Mg", "4a", 0.0849, 0.1234, 0], ["Ge", "4a", 0.0736, 0.6258, 0.0078], ["N", "4a", 0.0598, 0.6066, 0.3673], ["N", "4a", 0.1006, 0.1439, 0.406]], "relaxed_in": "r²SCAN", "starting_structure": "a calculated one from the Materials Project"}, "values": {"host_band_gap_eV": 4.14, "stable_charges": [3, 2, 1, 0, -1], "further_charges_may_be_stable": true, "transition_levels": [{"charges": "+3/+2", "above_valence_band_eV": null, "below_conduction_band_eV": null}, {"charges": "+2/+1", "above_valence_band_eV": 0.91, "below_conduction_band_eV": 3.23}, {"charges": "+1/0", "above_valence_band_eV": null, "below_conduction_band_eV": null}, {"charges": "0/-1", "above_valence_band_eV": 2.81, "below_conduction_band_eV": 1.33}], "formation_energy_with_fermi_level_at_valence_band_top_eV": {"+3": null, "+2": null, "+1": null, "0": 4.46, "-1": 7.27}, "formation_energy_with_fermi_level_in_mid_gap_eV": 4.46, "growth_for_these_energies": {"favours_the_defect": "most", "chemical_potentials_from_elements_at_0_K_eV": {"Ge": 0.0, "N": -1.05}, "in_equilibrium_with": ["elemental Ge", "solid Mg₃N₂ from the Materials Project"]}, "opposite_growth": {"chemical_potentials_from_elements_at_0_K_eV": {"Ge": -0.03, "N": -1.03}, "in_equilibrium_with": ["N₂ gas at 1000 K and 1 bar", "solid Mg₃N₂ from the Materials Project"], "adds_to_formation_energy_eV": 0.05}, "unpaired_electrons": {"+3": null, "+2": null, "+1": null, "0": 1, "-1": 0}, "capture_of_a_carrier": {"charge_before": -1, "captures": "hole", "zero_phonon_line_eV": 2.81, "relaxation_energy_eV": 0.54, "mean_phonon_energy_meV": 61, "huang_rhys_factor": null, "classical_barrier_to_nonradiative_capture_eV": null, "emission_peak_if_radiative_eV": 2.27, "emission_width_at_300_K_eV": 0.47}}, "ground_state": {"method": "r²SCAN", "program": "our DFT code", "energy_above_hull_meV_per_atom": 0, "magnetic_order": "none"}, "notes_on_the_results": {"notes": ["Charges from +3 to −1 were calculated, in a supercell of 64 atoms whose images lie 10.0 Å apart. There, at one mean-value k-point, away from Γ, VASP relaxed 17 defect structures with PBEsol, and then, with r²SCAN, the best at each charge that the defect held. A relaxation stops, often at its first step in the second functional, once it is predicted to gain under 4 meV more in the first or 8 meV in the second, and that gain is counted. One that runs out of steps may have up to 50 meV left. The size correction (after Kumagai and Oba) uses a static permittivity of 8.0 to 9.4 by axis. Of two sites it is on the one that is lowest at a charge of −1, by 0.57 eV in PBEsol. Its other charges were started only there, and on another site its levels may differ.", "Aligned by the mean electrostatic potential, HSE06's valence-band top lies 0.58 eV below r²SCAN's, and its conduction-band bottom 0.18 eV above r²SCAN's, whose gap is 3.38 eV with the supercell's settings. Unless it is said below, a deep level stays put while those edges move, so its depth changes by that edge's shift.", "The formation energies and levels are from single points in our DFT code with r²SCAN, at the same k-point, on the structures that VASP relaxed: the perfect cell's and the defect's at charges of +3, +2, +1, 0 and −1. The elements' energies are our DFT code's too, as the chemical potentials are. The structures, the spins, the orbitals that decide which states count and the relaxation that follows a capture are VASP's. So are r²SCAN's own gap and band edges above.", "At a charge of −1, it has 2 Ge at 2.22 Å and 2 Mg at 2.36 to 2.42 Å, where N had 2 Ge at 1.87 Å and 2 Mg at 2.10 Å, and lies 0.3 Å off the site. At a charge of 0, with one unpaired electron and 54% of the atoms' spin on one Ge, it has 2 Ge at 2.27 Å and 2 Mg at 2.45 Å, where N had 2 Ge at 1.87 Å and 2 Mg at 2.10 Å, and lies 0.4 Å off the site. At a charge of +1, with two unpaired electrons and 48% of the atoms' spin on one Ge, it has 2 Ge at 2.30 Å and 2 Mg at 2.50 to 2.53 Å, where N had 2 Ge at 1.87 Å and 2 Mg at 2.10 Å, and lies 0.3 Å off the site, and one Mg atom has moved 0.7 Å away from the defect's site. At a charge of +2, with one unpaired electron and 39% of the atoms' spin on one Ge, it has 2 Ge at 2.29 to 2.35 Å, 2 Mg at 2.48 to 2.75 Å and 1 N at 2.76 Å, where N had 2 Ge at 1.87 Å and 2 Mg at 2.10 Å, and lies 0.5 Å off the site, and one Mg atom has moved 0.8 Å away from the defect's site. At a charge of +3, it has 2 N at 2.12 to 2.17 Å and 1 Ge at 2.44 Å, where N had 2 Ge at 1.87 Å and 2 Mg at 2.10 Å, and lies 1.2 Å off the site, and one Mg atom has moved 1.7 Å away from the defect's site.", "Where a closed shell's last filled and first empty orbitals lay close in energy and were at least partly localised, our DFT code relaxed it in r²SCAN both without spin and as a triplet. For the charge of +1, where they lay 0.62 eV apart, the triplet was then relaxed in VASP too, and there it lies 0.13 eV lower than the closed shell, and so takes its place. So the spin at +1 is unsure in r²SCAN. No state with opposed spins and no net moment was sought.", "At a charge of −1 the defect can capture a hole from the valence-band top, which frees 2.81 eV. The atoms then move, by 1.7 amu^½ Å in mass-weighted distance, and give 0.54 eV to phonons, so the emission peaks at 2.27 eV. Of that relaxation, 0.21 eV is the correction for the cell's size, mostly for the ions' polarisation beyond it. The motion and its forces are only those within the cell. By the forces that set off that motion, the phonons' mean energy is 61 meV. That makes the band 0.43 eV wide at half its height in the cold, and 0.47 eV at 300 K. The classical barrier to capture and the Huang–Rhys factor are too sensitive to the small forces that were left on the initial structure to be given. Any error in HSE06's gap passes into these energies. Stiff modes rule the phonons' mean energy, so a Huang–Rhys factor made from it would be a lower bound. In our tests in GaN, this method's emission peaks were 0.15 to 0.9 eV too low.", "Where this defect's charge is +3, an atom has left its site, or a carrier lies some way off, so the defect has no clear centre. The size correction's point charge is then put at whichever of several places, among the defect's parts, makes the correction largest. One point charge describes so extended a defect only roughly, so that energy and its levels are less sure.", "A separate search, for the crystal's doping limits, found this defect lower at a charge of +5, +4 and +3 (for a charged state, that is VASP's energy plus the two codes' difference in this study), though perhaps on another site. So a stable charge or a level may be missing or wrong here.", "The size correction reaches 2.3 eV, so the energy at a charge of +3 is less sure. The level (+3/+2) lies inside r²SCAN's own valence band, and would leave the gap if it moved with that edge to HSE06's. Each charge's spin was chosen in PBEsol, unless a triplet was run as above, and at a k-point that splits degenerate levels, so a higher one may be the true one. Only the nearest neighbours are listed, so longer bonds may be left out. HSE06 often makes so wide a gap too narrow, by a few tenths of an eV or, in the widest, by over 2 eV, so levels may lie further from one edge or both than is given, and one just inside the true gap may be missed. The edges' error also passes into the formation energies of charged states, and of those with a shallow or localised carrier.", "At one or more charges, the potentials at the distant atoms, on which the correction for the supercell's size is aligned, disagree among themselves. So that correction is unusually uncertain there, and the values that it's likeliest to spoil aren't given.", "With two or more holes, this defect may have a lower structure than the search found, since the atoms around it can then bond or move in more ways than were tried. So the values that this is likeliest to change aren't given, and the others are for the structures that were found.", "At some charges this defect may have a lower structure than the one that is described here, on this site or another. So the values that this is likeliest to change aren't given, and the others are for the structures that were found.", "The remaining notes are on the crystal's structure and ground state.", "An estimate puts this formula's other structure higher. It rests on a stored DFT result in our DFT code's r²SCAN+rVV10, shifted by a fit to the scale of our DFT code's r²SCAN. Only the shift depends on a structure that a learned potential relaxed."]}, "run_times": {"this_property": ["Our DFT code, r²SCAN single point, 7 runs: from 14 s (64 atoms, 1 k-point, charged cell) to 34 s (64 atoms, 1 k-point, spin-polarised, charged cell) on 4 vCPUs, summing to 2.5 min.", "Our DFT code, HSE06 single point with band energies (16 atoms, 36 k-points, bands at 1 k-point): 32 s on 16 vCPUs (Intel Xeon).", "Our DFT code, r²SCAN single point with band energies (16 atoms, 108 k-points, bands at 4 k-points): 24 s on 4 vCPUs (AMD EPYC).", "Our DFT code, r²SCAN DFPT Γ-point phonons, permittivity and Born charges with their ground state (16 atoms, 54 k-points, 54-point k-mesh for the density and further k-points of its own for the field's response): 37 s on 16 vCPUs (AMD EPYC).", "pydefect, finite-size charge corrections, 21 runs: 2 to 3 s each on 4 vCPUs, summing to 45 s.", "Our DFT code, r²SCAN relaxation of a supercell's atoms, to compare its spins, 2 runs (64 atoms, 1 k-point): 34 s (3 steps) and 2.0 min (spin-polarised, 5 steps) on 4 vCPUs (Intel Xeon).", "Its runs, timed or not, include those on the perfect crystal, and any on an element, but not those behind its hull of competing phases."]}}